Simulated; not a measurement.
{"formula": "C13H10F2N2O3", "space_group": "P-1", "property": "Bader charges", "method": {"name": "r²SCAN+rVV10, with Bader's analysis of the density", "program": "our DFT code", "known_error": "In our tests on over 100 crystals, our DFT code's and VASP's mean charges of an element differed by 0.01 e in the median, and by about 0.3 e at most, in perchlorates, where our DFT code's match a calculation with all the electrons."}, "notes": ["Sites are numbered by element in the order of the structure's list, and are given only where an element's atoms differ by 0.05 e or more.", "A Bader charge is not an oxidation state: in a salt it's usually smaller, and in an alloy it also counts how the atoms share the space.", "Our own script averages the atoms' charges, and gives any maximum of the density on a bond between two like atoms of a non-metal or metalloid to those atoms.", "The remaining notes are on the crystal's structure and ground state.", "In a crystal of molecules, the gap in r²SCAN+rVV10 was typically 35 to 45% narrower than by G₀W₀ in our tests."], "structure": {"cell": {"a": 6.462, "b": 7.407, "c": 12.94, "alpha": 93.78, "beta": 90.33, "gamma": 108.97}, "sites": [["C", "2i", 0.0225, 0.2615, 0.4655], ["C", "2i", 0.0298, 0.1795, 0.1023], ["C", "2i", 0.0591, 0.0725, 0.1822], ["C", "2i", 0.058, 0.4699, 0.3295], ["C", "2i", 0.1232, 0.0519, 0.7752], ["C", "2i", 0.155, 0.4016, 0.4079], ["C", "2i", 0.168, 0.6008, 0.6896], ["C", "2i", 0.1827, 0.8419, 0.9312], ["C", "2i", 0.202, 0.8136, 0.5504], ["C", "2i", 0.1998, 0.6186, 0.2647], ["C", "2i", 0.231, 0.3158, 0.0593], ["C", "2i", 0.2912, 0.7407, 0.6286], ["C", "2i", 0.3561, 0.9674, 0.8826], ["H", "2i", 0.0688, 0.3563, 0.9286], ["H", "2i", 0.1084, 0.1394, 0.7135], ["H", "2i", 0.2223, 0.089, 0.2107], ["H", "2i", 0.2159, 0.7601, 0.9919], ["H", "2i", 0.246, 0.5499, 0.7504], ["H", "2i", 0.3018, 0.9234, 0.5037], ["H", "2i", 0.3299, 0.4564, 0.4225], ["H", "2i", 0.3493, 0.4819, 0.9406], ["H", "2i", 0.497, 0.7972, 0.253], ["H", "2i", 0.5242, 0.9842, 0.9036], ["O", "2i", 0.1349, 0.6571, 0.1822], ["O", "2i", 0.3966, 0.7022, 0.3046], ["O", "2i", 0.4083, 0.3528, 0.1077], ["N", "2i", 0.2107, 0.3906, 0.9707], ["N", "2i", 0.3268, 0.0705, 0.8066], ["F", "2i", 0.1154, 0.1947, 0.5412], ["F", "2i", 0.4903, 0.1871, 0.3542]], "relaxed_in": "r²SCAN+rVV10", "starting_structure": "a measured one from the Crystallography Open Database"}, "values": {"mean_charges_e": {"C": 0.42, "H": 0.24, "O": -1.25, "N": -1.35, "F": -0.69}, "charges_of_unlike_sites_e": {"C1": 0.49, "C2": -0.03, "C3": 0.0, "C4": 0.0, "C5": 0.55, "C6": 0.04, "C7": 0.03, "C8": -0.03, "C9": 0.05, "C10": 1.71, "C11": 1.57, "C12": 0.49, "C13": 0.56, "H1": 0.5, "H2": 0.1, "H3": 0.12, "H4": 0.1, "H5": 0.12, "H6": 0.12, "H7": 0.11, "H8": 0.52, "H9": 0.63, "H10": 0.09}, "mean_basin_volumes_Å3": {"C": 9.1, "H": 5.0, "O": 18.1, "N": 15.2, "F": 16.2}}, "ground_state": {"method": "r²SCAN+rVV10", "program": "our DFT code", "energy_above_hull_meV_per_atom": 257, "magnetic_order": "none"}, "notes_on_the_results": {"notes": ["The remaining notes are on the crystal's structure and ground state.", "Its volume ends 6% smaller than in the measured structure from which it began. The calculation leaves out thermal and zero-point expansion."]}, "run_times": {"this_property": ["Our DFT code, r²SCAN+rVV10 single point with Bader charges (60 atoms, 80 k-points): 26 s on 16 vCPUs (AMD EPYC)."]}}